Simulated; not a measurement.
{"formula": "Cu6AuSi", "space_group": "P-6m2", "property": "Mössbauer parameters", "of": {"nucleus": "197Au"}, "method": {"name": "r²SCAN", "program": "dft", "known_error": "Those of linear gold(I) were 11 to 38% too small, and those of square-planar gold(III) up to 1.9 mm/s off, most of all where the measured one is near zero."}, "notes": ["Spin–orbit coupling is left out, which can move the gradients at and beside Au. In our tests it moved some heavy elements' by next to nothing, and Bi's in Bi₂Se₃ by over half.", "The line was fitted to shifts from −1.47 to +2.45 mm/s, so one outside that range may be further off."], "structure": {"cell": {"a": 5.21, "c": 4.22}, "sites": [["Cu", "3j", 0.4977, 0.5023, 0], ["Cu", "3k", 0.827, 0.173, 0.5], ["Au", "1a", 0, 0, 0], ["Si", "1d", "1/3", "2/3", 0.5]], "relaxed_in": "r²SCAN", "starting_structure": "a calculated one from the Alexandria database"}, "values": {"sites": {"Au": {"isomer_shift_mm_per_s": null, "quadrupole_splitting_mm_per_s": -0.02, "Vzz_1e21_V_per_m2": -0.156, "asymmetry": 0, "Vzz_axis": "along c"}}}, "ground_state": {"method": "r²SCAN", "program": "dft", "energy_above_hull_meV_per_atom": 40, "magnetic_order": "none"}, "notes_on_the_results": {"notes": ["The parameters are for atoms at rest. Velocities are for the γ ray of 77.3 keV. The splitting has the sign of eQVzz, for the ground level's tabulated quadrupole moment Q of +547 mb (Stone, IAEA, INDC(NDS)-0833, 2021).", "At Au the isomer shift comes out as +2.79 mm/s.", "By Löwdin's projections in the DFT code, Au's d orbitals hold 9.75 electrons, and dxy + dx²−y² − (dxz + dyz)/2 − dz² is 0.00, with z along the axis of Vzz. These counts move charge from anions to cations, so they compare only between sites with like neighbours, and to about 0.03 electron. A positive imbalance makes Vzz more positive, but uneven p orbitals, which aren't counted, often outweigh it.", "The isomer shift is against a source in Pt, from the density at the nucleus by a straight line that is fitted to the measured shifts of 12 sites. It misses those by nearly a fifth of their range, so the shift isn't given as a value."]}, "run_times": {"this_property": ["r²SCAN single point with electric field gradients (8 atoms, 4,864 k-points): 2.4 min on 4 vCPUs (Intel Xeon).", "r²SCAN single point with electric field gradients on a coarser k-mesh as a check (8 atoms, 2,160 k-points): 30 s on 4 vCPUs (Intel Xeon).", "r²SCAN single point (8 atoms, 1,200 k-points): 29 s on 4 vCPUs (AMD EPYC).", "Together these used 14 vCPU-minutes."]}}